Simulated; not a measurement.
{"material": "amorphous Ga₄₆Sn₃₉Mg₁₅ oxide", "family": "amorphous oxide semiconductors", "design": {"base": "Ga", "second": "Mg", "second_percent": 15, "third": "Sn", "third_percent": 39, "fourth": null, "fourth_percent": 0}, "nominal_atomic_percent": {"Ga": 17.56, "Mg": 5.73, "O": 61.83, "Sn": 14.89}, "method": "One cell of this glass, which learned potentials quenched from the melt and DFT then relaxed. One cell's values scatter about the glass's. Springs kept the hot anions from pairing. So fast a quench leaves more disorder than a real glass has, and the composition may really crystallise or unmix. VASP then calculated the cells in r²SCAN+rVV10 at one k-point, without spin. A cell counts as relaxed if no force is over 0.15 eV/Å. A learned potential proposes how the ions follow a strain or a field, and directions in which it slides are pinned. That can leave one cell's modulus a fifth too high. The moduli are Voigt's averages, an upper bound. Neighbours are counted within 1.32 times the cation's usual distance to its three nearest anions, and their means are over the cations. The mean bond length averages each kind of bond's median. The formation energy is from the elements' crystals and molecules, whose runs had their own cutoff and k-meshes, with no correction. The electrons' responses are plain r²SCAN's. The spectrum is of independent electrons on a finer mesh, with the empty bands raised by HSE06's shift. Tauc's line is fitted where α is 30,000 to 200,000 per cm, and no gap is given where it ends well below the cells' lowest transitions. The index is at 633 nm, from ε∞ in a finite field, with that spectrum's dispersion.", "check_against_measurements": {"summary": "Against measurements on dense films and bulk glasses of oxides and oxynitrides, this method's mean error, and its root-mean-square error in a change, were: density 1% low and 5% (45 cases); Young's modulus 18% low and 21% (29 cases); index 1% high and 3% (34 cases); dielectric constant κ 3% low and 37% (76 cases); Tauc gap 13% low and 23% (31 cases, and 1 with no value). Over amorphous materials of all sorts, they were 1% high and 2% for 50 bond lengths, and 1% high and 13% for 53 coordination numbers. No formation energy or thermal conductivity was compared.", "properties": {"density": {"bar": "met", "least_change_taken_as_resolved": "12%"}, "Young's modulus": {"bar": "missed, with an error in a change of 21% (23% among films), against a bar of 11% and 64% for predicting no change", "least_change_taken_as_resolved": "26%"}, "refractive index": {"bar": "missed, with an error in a change of 4.1% among films, against a bar of 3.5% and 19% for predicting no change", "least_change_taken_as_resolved": "7%"}, "dielectric constant κ": {"bar": "missed, with an error in a change of 37% (45% among films), against a bar of 15% and 90% for predicting no change", "least_change_taken_as_resolved": "57%"}, "mean bond length": {"bar": "missed, with an error in a change of 2.7% among films, against a bar of 2% and 22% for predicting no change", "least_change_taken_as_resolved": "4%"}, "mean coordination number": {"bar": "missed, with an error in a change of 13% (15% among films), against a bar of 10% and 69% for predicting no change", "least_change_taken_as_resolved": "17%"}}}, "atoms_in_the_cell": {"Ga": 18, "Mg": 6, "O": 63, "Sn": 15}, "density_g_per_cm3": 5.603, "youngs_modulus_gpa": 114.859, "mean_coordination": 5.128, "mean_bond_length_angstrom": 1.99, "formation_energy_ev_per_atom": -2.01, "bulk_modulus_gpa": 108.42, "shear_modulus_gpa": 43.394, "failures": [], "structure_from_the_learned_potential": {"cubic_cell_side_angstrom": 10.774, "positions_angstrom": {"Ga": [[3.998, 10.026, 7.502], [8.243, 6.39, 5.529], [8.576, 0.853, 1.157], [0.821, 9.787, 8.546], [0.112, 1.935, 9.199], [8.072, 8.639, 0.601], [4.98, 7.56, 5.152], [7.03, 6.152, 10.152], [6.236, 9.929, 2.826], [1.229, 3.528, 4.875], [8.87, 4.062, 10.639], [10.099, 6.957, 9.683], [7.395, 3.416, 6.738], [9.273, 4.219, 3.137], [3.315, 2.458, 1.041], [2.208, 7.728, 10.73], [10.459, 4.779, 6.892], [5.87, 2.968, 9.921]], "Mg": [[1.127, 0.026, 0.834], [6.848, 0.253, 5.887], [1.852, 7.004, 7.613], [10.206, 6.636, 1.899], [1.496, 10.195, 5.571], [4.528, 10.711, 10.642]], "O": [[9.705, 7.877, 0.516], [2.914, 5.783, 8.858], [8.677, 4.771, 6.424], [10.145, 0.279, 1.904], [5.726, 0.028, 4.349], [7.324, 3.949, 2.976], [2.4, 4.089, 0.864], [6.985, 6.884, 1.18], [10.172, 8.425, 8.531], [0.37, 0.243, 9.833], [3.995, 1.676, 2.626], [0.822, 5.807, 2.95], [5.958, 1.113, 10.022], [7.134, 1.016, 2.319], [0.9, 6.363, 10.745], [10.33, 3.12, 4.088], [9.455, 1.574, 8.074], [5.038, 3.125, 0.884], [2.905, 10.065, 4.083], [8.59, 2.16, 10.66], [4.912, 9.814, 1.537], [10.759, 8.327, 3.264], [10.644, 10.348, 6.929], [9.849, 7.348, 5.731], [0.933, 5.322, 5.626], [7.639, 7.608, 6.958], [5.283, 2.672, 4.555], [1.795, 2.723, 8.803], [4.629, 0.868, 6.678], [2.336, 0.015, 7.564], [3.46, 6.97, 1.134], [5.882, 4.411, 6.482], [2.027, 9.125, 1.184], [1.623, 8.243, 6.096], [6.945, 4.346, 10.57], [8.748, 6.0, 3.641], [5.7, 6.41, 8.764], [5.057, 8.799, 6.55], [2.846, 7.185, 3.755], [7.452, 10.186, 7.698], [8.181, 10.372, 10.636], [0.375, 5.717, 8.292], [4.381, 3.305, 8.854], [4.779, 9.502, 9.06], [6.516, 6.454, 4.807], [8.447, 9.934, 5.171], [7.333, 8.015, 9.802], [8.785, 5.685, 9.591], [7.079, 2.691, 8.365], [0.291, 3.002, 6.563], [2.712, 4.053, 3.85], [2.047, 8.444, 9.04], [7.931, 9.242, 2.429], [10.623, 3.549, 10.045], [7.962, 1.926, 5.762], [4.837, 5.175, 3.064], [0.032, 0.396, 4.551], [9.492, 4.774, 1.432], [2.327, 1.76, 5.443], [3.261, 3.915, 6.587], [2.811, 0.961, 0.227], [5.272, 8.247, 3.478], [4.049, 6.229, 6.058]], "Sn": [[4.417, 4.454, 4.972], [6.758, 5.955, 2.868], [3.098, 2.107, 7.425], [9.167, 8.932, 6.849], [9.895, 1.449, 6.001], [3.964, 0.97, 4.501], [7.767, 0.907, 9.113], [1.523, 4.631, 9.785], [6.25, 8.371, 8.218], [5.911, 2.568, 2.6], [0.899, 7.098, 4.605], [3.481, 8.739, 2.549], [4.5, 5.082, 7.864], [9.621, 9.904, 3.489], [2.746, 5.524, 2.386]]}}, "structure_relaxed_by_dft": {"cubic_cell_side_angstrom": 10.748, "positions_angstrom": {"Ga": [[3.966, 9.96, 7.474], [8.163, 6.385, 5.503], [8.558, 0.86, 1.163], [0.818, 9.751, 8.506], [0.097, 1.92, 9.181], [8.044, 8.604, 0.578], [4.773, 7.51, 5.074], [7.015, 6.144, 10.097], [6.253, 9.919, 2.811], [1.232, 3.529, 4.901], [8.845, 4.064, 10.638], [10.079, 6.943, 9.634], [7.378, 3.404, 6.725], [9.199, 4.268, 3.151], [3.298, 2.428, 1.037], [2.232, 7.677, 10.68], [10.424, 4.798, 6.883], [5.867, 2.955, 9.907]], "Mg": [[1.125, 0.007, 0.82], [6.829, 0.261, 5.866], [1.913, 6.945, 7.553], [10.279, 6.638, 1.838], [1.502, 10.222, 5.535], [4.509, 10.668, 10.593]], "O": [[9.698, 7.875, 0.496], [2.916, 5.76, 8.912], [8.642, 4.768, 6.391], [10.147, 0.291, 1.881], [5.702, 10.73, 4.353], [7.277, 4.016, 2.947], [2.383, 4.068, 0.89], [6.944, 6.915, 1.136], [10.131, 8.421, 8.492], [0.346, 0.219, 9.811], [3.986, 1.678, 2.629], [0.893, 5.862, 2.964], [5.931, 1.093, 9.992], [7.123, 1.042, 2.34], [0.894, 6.337, 0.011], [10.291, 3.178, 4.095], [9.42, 1.552, 8.046], [5.014, 3.128, 0.877], [2.928, 10.018, 4.055], [8.547, 2.165, 10.64], [4.922, 9.809, 1.52], [0.036, 8.332, 3.259], [10.628, 10.337, 6.875], [9.832, 7.321, 5.715], [0.966, 5.341, 5.646], [7.604, 7.608, 6.881], [5.291, 2.661, 4.561], [1.778, 2.714, 8.792], [4.628, 0.847, 6.68], [2.325, 0.023, 7.59], [3.475, 6.938, 1.159], [5.844, 4.374, 6.516], [2.053, 9.088, 1.16], [1.647, 8.269, 6.099], [6.921, 4.35, 10.577], [8.661, 6.074, 3.631], [5.679, 6.384, 8.725], [4.974, 8.722, 6.502], [2.972, 7.186, 3.843], [7.426, 10.156, 7.652], [8.147, 10.348, 10.617], [0.395, 5.719, 8.289], [4.354, 3.26, 8.854], [4.772, 9.445, 9.033], [6.364, 6.334, 4.843], [8.439, 9.932, 5.137], [7.367, 7.995, 9.7], [8.77, 5.653, 9.534], [7.073, 2.692, 8.361], [0.284, 3.005, 6.566], [2.718, 4.024, 3.876], [2.046, 8.389, 8.988], [7.946, 9.23, 2.417], [10.59, 3.526, 10.053], [7.935, 1.927, 5.726], [4.805, 5.12, 3.032], [0.04, 0.442, 4.506], [9.504, 4.803, 1.444], [2.309, 1.699, 5.45], [3.238, 3.857, 6.58], [2.802, 0.934, 0.201], [5.357, 8.152, 3.398], [3.945, 6.18, 6.126]], "Sn": [[4.429, 4.44, 4.994], [6.666, 6.056, 2.865], [3.1, 2.071, 7.445], [9.149, 8.918, 6.804], [9.866, 1.453, 5.977], [3.963, 0.967, 4.496], [7.737, 0.889, 9.086], [1.508, 4.603, 9.789], [6.221, 8.329, 8.153], [5.897, 2.605, 2.595], [0.92, 7.114, 4.622], [3.516, 8.711, 2.513], [4.464, 5.04, 7.88], [9.624, 9.895, 3.466], [2.784, 5.476, 2.402]]}}, "run_times": ["melt and quench on the learned potential PET-MAD-S 1.6 (with VASP's single points, to correct its pressure), 6 runs (97 to 102 atoms): 2,419 to 3,836 s each on 16 vCPUs (AMD EPYC, Intel Xeon).", "r²SCAN+rVV10 relaxation in VASP, 6 runs (97 to 102 atoms): 813 to 3,408 s each on 16 vCPUs (AMD EPYC, Intel Xeon).", "r²SCAN response to a field in VASP, 4 runs (100 to 102 atoms): 2,141 to 2,983 s each on 16 vCPUs (AMD EPYC).", "r²SCAN+rVV10 force constants in VASP, 4 runs (100 to 102 atoms): 1,217 to 1,606 s each on 16 vCPUs (AMD EPYC, Intel Xeon).", "r²SCAN+rVV10 elastic constants in VASP, 6 runs (97 to 102 atoms): 2,007 to 3,333 s each on 16 vCPUs (AMD EPYC, Intel Xeon).", "HSE06 levels in VASP, 4 runs (100 to 102 atoms): 287 to 467 s each on 16 vCPUs (AMD EPYC, Intel Xeon).", "r²SCAN optical spectrum in VASP, 4 runs (100 to 102 atoms): 1,392 to 2,362 s each on 16 vCPUs (AMD EPYC)."]}